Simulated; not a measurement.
{"formula": "CoIr2", "space_group": "Pnma", "property": "altermagnetism and spin splitting", "method": {"name": "r²SCAN", "program": "dft", "known_error": "Its classing of a given order agreed with a second analysis for all 137 antiferromagnets in our tests, so it is as sure as the calculated order and structure."}, "notes": ["The values leave out spin–orbit coupling.", "The remaining notes are on the crystal's structure and ground state.", "r²SCAN puts the magnetic metals Cr, Fe and Co too low in energy beside many of their compounds, so one that has been made can seem unstable, most of all where that element is among its competing phases.", "r²SCAN can give a metal moments that are too large, or that the real one lacks, and can choose the wrong order."], "caution": "The crystal's structure or ground state is in some doubt; see the notes after the results.", "values": {"is_altermagnet": false, "largest_spin_moment_within_a_sphere_μB": 1.93, "best_other_order_less_best_altermagnet_meV_per_magnetic_atom": -17}, "structure": {"cell": {"a": 5.308, "b": 3.771, "c": 7.939}, "sites": [["Co", "4c", 0.1257, 0.25, 0.0856], ["Ir", "4c", 0.1197, 0.25, 0.7507], ["Ir", "4c", 0.1341, 0.25, 0.4193]], "relaxed_in": "r²SCAN", "starting_structure": "a calculated one from the Alexandria database"}, "ground_state": {"method": "r²SCAN", "program": "dft", "energy_above_hull_meV_per_atom": 53, "magnetic_order": "antiferromagnetic"}, "notes_on_the_results": {"notes": ["In the calculated order, spins are parallel out to 2.68 Å, and opposed in half of the Co–Co pairs at 3.72 Å and in none at 3.77 Å. The real crystal's pattern can be another.", "It isn't an altermagnet, since a translation takes one spin's atoms to the other's, which makes the two spins' bands the same at every k-point. Of the orders that were searched, the best altermagnet lies 17 meV per Co higher. That compares the best order of each sort on the structure and k-points of the search's rougher runs, and so leaves out what each gains by relaxing.", "The remaining notes are on the crystal's structure and ground state.", "Another structure of this formula, one from Alexandria in space group Immm, lies 6 meV per atom below the crystal.", "In its magnetic order, a distortion shifts atoms by up to 0.03 Å, which is averaged out in the structure that is given."]}}